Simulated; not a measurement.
{"formula": "Be2SnSiP4", "space_group": "I-4", "property": "phonon spectrum", "method": {"name": "harmonic phonons by finite displacements in r²SCAN", "program": "The DFT code for the forces and phonopy 4.13 for the interpolation, with our own scripts for the force constants and sums", "known_error": "In our tests of r²SCAN on insulators without moments, the highest optical frequency at Γ, without any longitudinal shift, was typically 1.3% from the measured one (91 crystals) and the entropy at 298 K 1.2% (62), with nine in ten within about 6 and 4%, but one soft polar mode was 30% too low."}, "notes": ["The force constants are from frozen waves at 4 distinct wavevectors, on a superlattice that is at least 10 Å across.", "The LO–TO splitting is from Born charges and ε∞ found by perturbation theory with r²SCAN.", "The optical frequencies at Γ are without the shift of the longitudinal modes.", "The sums over the modes are given whether or not the crystal survives to each temperature, and leave out anharmonicity and thermal expansion.", "An instability between the calculated wavevectors could be missed, as could a weak one to a uniform strain.", "The Debye temperature is that of a Debye spectrum with the same mean frequency, and can lie far from the usual one, which rests on the sound waves.", "The dispersion's lines are in the reciprocal axes of the conventional cell, and run from Γ up to the wave that doubles the primitive cell. A point with * is interpolated, which is least sure for the lowest branches, and can make a real mode imaginary. At ζ = 0 the longitudinal modes have their shift for that direction.", "Wavevectors q are in the reciprocal axes of the conventional cell.", "The values leave out spin–orbit coupling.", "The remaining notes are on the crystal's structure and ground state.", "The gap in r²SCAN is typically 20 to 30% too narrow, by our tests."], "values": {"has_imaginary_modes": false, "highest_frequency_cm-1": 614, "optical_frequencies_at_gamma_cm-1": [140, 140, 164, 240, 240, 248, 319, 331, 347, 347, 373, 378, 446, 455, 455, 498, 498, 552, 554, 554, 598], "highest_longitudinal_frequency_at_gamma_cm-1": 614, "frequencies_at_zone_boundary_cm-1": {"q = (1/2, 1/2, 0)": [88, 90, 94, 136, 157, 159, 198, 220, 281, 282, 337, 355, 366, 371, 377, 462, 463, 473, 514, 518, 538, 544, 550, 602], "q = (0, 0, 1)": [90, 90, 112, 145, 145, 195, 195, 204, 241, 243, 353, 353, 362, 374, 378, 444, 469, 469, 511, 511, 554, 554, 568, 609], "q = (1/2, 0, 1/2)": [96, 108, 115, 162, 183, 198, 222, 231, 240, 275, 316, 335, 349, 376, 378, 440, 468, 473, 506, 520, 523, 548, 558, 582]}, "dispersion_cm-1": {"(ζ, 0, 0)": {"ζ = 0": [0, 0, 0, 140, 141, 164, 240, 242, 248, 319, 331, 347, 349, 373, 378, 446, 455, 458, 498, 504, 552, 554, 573, 598], "ζ = 1/4*": [62, 74, 91, 150, 158, 165, 216, 239, 257, 308, 326, 341, 353, 370, 377, 437, 464, 466, 504, 510, 531, 552, 568, 590], "ζ = 1/2*": [97, 107, 112, 166, 185, 202, 209, 229, 245, 282, 309, 334, 349, 376, 379, 441, 471, 473, 507, 515, 520, 547, 560, 582], "ζ = 3/4*": [101, 101, 109, 163, 168, 198, 200, 210, 250, 255, 330, 346, 353, 374, 382, 443, 471, 473, 514, 515, 543, 549, 556, 596], "ζ = 1": [90, 90, 112, 145, 145, 195, 195, 204, 241, 243, 353, 353, 362, 374, 378, 444, 469, 469, 511, 511, 554, 554, 568, 609]}, "(ζ, ζ, 0)": {"ζ = 0": [0, 0, 0, 140, 141, 164, 240, 242, 248, 319, 331, 347, 349, 373, 378, 446, 455, 458, 498, 504, 552, 554, 573, 598], "ζ = 1/8*": [42, 49, 74, 140, 154, 163, 221, 242, 255, 315, 328, 345, 352, 369, 379, 439, 457, 467, 500, 507, 541, 553, 570, 594], "ζ = 1/4*": [74, 90, 111, 140, 159, 185, 196, 232, 248, 312, 326, 340, 361, 366, 379, 442, 463, 474, 505, 513, 529, 551, 561, 590], "ζ = 3/8*": [89, 98, 102, 144, 162, 172, 182, 230, 255, 301, 334, 345, 366, 373, 375, 452, 467, 474, 512, 516, 534, 548, 551, 596], "ζ = 1/2": [88, 90, 94, 136, 157, 159, 198, 220, 281, 282, 337, 355, 366, 371, 377, 462, 463, 473, 514, 518, 538, 544, 550, 602]}, "(0, 0, ζ)": {"ζ = 0": [0, 0, 0, 140, 140, 169, 240, 240, 250, 319, 331, 347, 347, 373, 379, 450, 455, 455, 498, 498, 554, 554, 560, 614], "ζ = 1/4*": [33, 33, 53, 139, 139, 168, 235, 235, 243, 320, 334, 348, 348, 364, 385, 450, 457, 457, 500, 500, 554, 554, 561, 614], "ζ = 1/2*": [62, 62, 94, 138, 138, 172, 221, 221, 228, 308, 345, 351, 351, 360, 387, 448, 462, 462, 505, 505, 553, 553, 564, 612], "ζ = 3/4*": [83, 83, 111, 141, 141, 196, 204, 204, 217, 279, 352, 352, 356, 367, 384, 446, 467, 467, 510, 510, 554, 554, 567, 610], "ζ = 1": [90, 90, 112, 145, 145, 195, 195, 204, 241, 243, 353, 353, 362, 374, 378, 444, 469, 469, 511, 511, 554, 554, 568, 609]}}, "density_of_states": {"bin_width_cm-1": 40, "percent_of_modes": [0, 2, 11, 4, 10, 8, 4, 5, 11, 9, 1, 12, 8, 12, 5, 1]}, "mean_frequency_cm-1": 340, "mean_frequency_by_element_cm-1": {"Be": 489, "Sn": 147, "Si": 356, "P": 311}, "debye_temperature_of_the_mean_frequency_K": 653, "widest_gap_cm-1": 49, "branch_groups": [{"branches": 3, "range_cm-1": [0, 115], "kinetic_energy_percent": {"Sn": 73, "P": 22}}, {"branches": 12, "range_cm-1": [136, 387], "kinetic_energy_percent": {"P": 76}}, {"branches": 3, "range_cm-1": [436, 477], "kinetic_energy_percent": {"Si": 56, "P": 38}}, {"branches": 5, "range_cm-1": [498, 573], "kinetic_energy_percent": {"Be": 81, "P": 17}}, {"branches": 1, "range_cm-1": [582, 614], "kinetic_energy_percent": {"Be": 83, "P": 17}}], "zero_point_energy_meV_per_atom": 63.3, "vibrational_free_energy_meV_per_atom": {"50 K": 63, "100 K": 62, "200 K": 53, "298 K": 37, "600 K": -49, "1000 K": -220}, "vibrational_entropy_J_per_K_mol_atoms": {"50 K": 1.1, "100 K": 4.4, "200 K": 12.3, "298 K": 19.3, "600 K": 34.5, "1000 K": 46.7}, "isochoric_heat_capacity_J_per_K_mol_atoms": {"50 K": 2.6, "100 K": 7.5, "200 K": 15.4, "298 K": 19.5, "600 K": 23.4, "1000 K": 24.3}, "isochoric_specific_heat_at_298_K_J_per_g_K": 0.541, "mean_on_site_force_constant_N_per_m": {"Be": 135, "Sn": 218, "Si": 242, "P": 203}, "rms_displacement_along_one_axis_at_298_K_Å": {"Be": 0.089, "Sn": 0.077, "Si": 0.074, "P": 0.075}, "rms_displacement_along_one_axis_at_0_K_Å": {"Be": 0.067, "Sn": 0.036, "Si": 0.047, "P": 0.047}, "rms_displacement_by_axis_at_298_K_Å": {"Be": {"c": 0.088, "perpendicular to c": 0.089}, "Sn": {"c": 0.078, "perpendicular to c": 0.076}, "Si": {"c": 0.074, "perpendicular to c": 0.075}, "P": {"c": 0.076, "perpendicular to c": 0.075}}}, "structure": {"cell": {"a": 5.262, "c": 10.539}, "sites": [["Be", "2a", 0, 0, 0], ["Be", "2c", 0, 0.5, 0.25], ["Sn", "2b", 0, 0, 0.5], ["Si", "2d", 0, 0.5, 0.75], ["P", "8g", 0.2187, 0.2283, 0.1327]], "relaxed_in": "r²SCAN", "starting_structure": "a calculated one from the Open Quantum Materials Database"}, "ground_state": {"method": "r²SCAN", "program": "dft", "energy_above_hull_meV_per_atom": 18, "magnetic_order": "none"}, "notes_on_the_results": {"notes": ["The zone's boundary is listed only where a wave doubles the cell. The softest mode there has 76% of its kinetic energy on Sn and 22% on P, and moves the atoms mostly perpendicular to c. Sn moves furthest."]}, "run_times": {"this_property": ["r²SCAN single point, 15 runs (8 atoms, 6×6×6 k-mesh): 17 to 33 s each on 4 vCPUs (AMD EPYC), summing to 6.4 min.", "r²SCAN single point, 44 runs (16 atoms, 108 k-points): 8 to 44 s each on 16 vCPUs, summing to 9.3 min.", "r²SCAN DFPT permittivity and Born charges with their ground state (8 atoms, 5×5×5 k-mesh, 7×7×7 k-mesh for the density and further k-points of its own for the field's response): 28 s on 16 vCPUs (AMD EPYC).", "phonopy, phonon spectrum and thermal properties from given force constants (8 atoms): 4 s on 4 vCPUs (AMD EPYC).", "phonopy, phonon density of states from given force constants (8 atoms): 2 s on 4 vCPUs (AMD EPYC).", "phonopy, phonon dispersion from given force constants (8 atoms): 2 s on 4 vCPUs (AMD EPYC).", "Together these used 3.0 vCPU-hours."]}}